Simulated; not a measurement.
{"material": "amorphous La₀.₈Mg₀.₂O₁.₄ on GaN", "family": "amorphous insulators on GaN and silicon carbide", "design": {"channel": "GaN", "host": "La", "guest": "Mg", "share": 0.2, "nitrogen": 0}, "what": "one periodic stack of amorphous La₀.₈Mg₀.₂O₁.₄ and GaN(0001), with two interfaces", "formula": "Ga120La32Mg8H18N120O65", "method": "Quenched from the melt with the learned potential PET-MAD, and partly relaxed in r²SCAN with the channel's inner planes held. The barriers use this stack's line-up, HSE06 edges for the channel, and dielectric-dependent PBE0 edges for the vibrating glass. The channel is two mirrored halves, whose backs are capped with hydrogen and face each other across a gap.", "check_against_measurements": {"summary": "Barriers for holes were compared with 18 photoemission values from three groups, mostly of simple oxides on GaN. A change of insulator within one group's values was 0.63 eV off, against 1.03 eV for predicting no change, but among the metal oxides alone it was hardly better than predicting no change. Barriers for electrons failed the same check (1.6 eV off, no better than no change), and oxynitrides, the interface's own dipole and the other properties are unchecked.", "properties": {"barrier for holes": {"bar": "missed, with an error in a change of 0.63 eV, where 0.5 was allowed and predicting no change gives 1.03", "least_change_taken_as_resolved": "0.65 eV"}}, "failed": {"barrier for electrons": "an error in a change of 1.63 eV, against a bar of 0.50 and 1.60 for predicting no change"}}, "known_limit": "Against 12 measured cases on GaN and SiC, ten of this method's conduction edges were within about 0.8 eV, as often high as low. MgO's was about 3 eV too low, and that of an oxide of Al and Ti 1.5 eV too high. So a change in the barrier for electrons between insulators was no better than predicting none.", "caveats": ["By our own rule, a cell is partly crystallised if its cations' strongest Bragg peak is over half a perfect crystal's. Glassy ones have 0.15 to 0.4 of it, and some lie between.", "The hybrid's gaps of these glasses can miss those of real films by about 2 eV either way. Silica's is 9.9 eV against a measured 8.9 (Afanas'ev and Stesmans, 2000), and MgO's barriers on GaN are 2.3 eV for holes and 0.1 for electrons, against a measured 1.2 and 2.8 (Supardan and colleagues, 2019)."], "against_photoemission": "This very pair wasn't compared. In the check's La₂O₃ on GaN, the barrier for holes is 0.97 eV below one group's measured value. This design may miss by another amount.", "quench_ps": 13.8, "partly_crystallised": false, "strongest_bragg_peak_of_the_cations": 0.273, "barriers_ev": {"electrons": 1.702, "holes": 0.337}, "r2scan_gap_at_one_k_point_ev": 2.016, "largest_force_left_ev_angstrom": 0.05, "structure_from_learned_potential": {"lattice_angstrom": [[9.567, 5.524, 0.0], [-9.567, 5.524, 0.0], [0.0, 0.0, 47.051]], "sites_fractional": [["Ga", 0.0006, 0.5003, 0.5967], ["Ga", 0.1683, 0.8362, 0.5963], ["Ga", 0.0005, 0.9963, 0.5995], ["Ga", 0.1785, 0.3285, 0.598], ["Ga", 0.3268, 0.6618, 0.598], ["Ga", 0.3339, 0.166, 0.5866], ["Ga", 0.4991, 0.5024, 0.5865], ["Ga", 0.6666, 0.8353, 0.5985], ["Ga", 0.5027, 0.0024, 0.5989], ["Ga", 0.6721, 0.3379, 0.5959], ["Ga", 0.8364, 0.6672, 0.597], ["Ga", 0.8394, 0.1691, 0.5998], ["N", 0.1664, 0.6681, 0.5828], ["N", 0.339, 0.0014, 0.5821], ["N", 0.164, 0.1601, 0.5818], ["N", 0.3316, 0.4998, 0.5815], ["N", 0.4973, 0.832, 0.5845], ["N", 0.5015, 0.3348, 0.5812], ["N", 0.6685, 0.669, 0.583], ["N", 0.8353, 0.0003, 0.5847], ["N", 0.6709, 0.1681, 0.5841], ["N", 0.8357, 0.5019, 0.582], ["N", 0.9997, 0.834, 0.5828], ["N", 0.0086, 0.3333, 0.5847], ["Ga", 0.1663, 0.6664, 0.5415], ["Ga", 0.3342, 0.9969, 0.5401], ["Ga", 0.1629, 0.1655, 0.5401], ["Ga", 0.3299, 0.5002, 0.5399], ["Ga", 0.4996, 0.8329, 0.5423], ["Ga", 0.5023, 0.3335, 0.5386], ["Ga", 0.6704, 0.6705, 0.5404], ["Ga", 0.834, 0.0008, 0.5425], ["Ga", 0.6677, 0.1659, 0.5421], ["Ga", 0.8346, 0.5009, 0.541], ["Ga", 0.0002, 0.8342, 0.5416], ["Ga", 0.0002, 0.3329, 0.5424], ["N", 0.0, 0.5, 0.5275], ["N", 0.1667, 0.8333, 0.5275], ["N", 0.0, 0.0, 0.5275], ["N", 0.1667, 0.3333, 0.5275], ["N", 0.3333, 0.6667, 0.5275], ["N", 0.3333, 0.1667, 0.5275], ["N", 0.5, 0.5, 0.5275], ["N", 0.6667, 0.8333, 0.5275], ["N", 0.5, 0.0, 0.5275], ["N", 0.6667, 0.3333, 0.5275], ["N", 0.8333, 0.6667, 0.5275], ["N", 0.8333, 0.1667, 0.5275], ["Ga", 0.0, 0.5, 0.4859], ["Ga", 0.1667, 0.8333, 0.4859], ["Ga", 0.0, 0.0, 0.4859], ["Ga", 0.1667, 0.3333, 0.4859], ["Ga", 0.3333, 0.6667, 0.4859], ["Ga", 0.3333, 0.1667, 0.4859], ["Ga", 0.5, 0.5, 0.4859], ["Ga", 0.6667, 0.8333, 0.4859], ["Ga", 0.5, 0.0, 0.4859], ["Ga", 0.6667, 0.3333, 0.4859], ["Ga", 0.8333, 0.6667, 0.4859], ["Ga", 0.8333, 0.1667, 0.4859], ["N", 0.1667, 0.6667, 0.4723], ["N", 0.3333, 1.0, 0.4723], ["N", 0.1667, 0.1667, 0.4723], ["N", 0.3333, 0.5, 0.4723], ["N", 0.5, 0.8333, 0.4723], ["N", 0.5, 0.3333, 0.4723], ["N", 0.6667, 0.6667, 0.4723], ["N", 0.8333, 1.0, 0.4723], ["N", 0.6667, 0.1667, 0.4723], ["N", 0.8333, 0.5, 0.4723], ["N", 0.0, 0.8333, 0.4723], ["N", 1.0, 0.3333, 0.4723], ["Ga", 0.1667, 0.6667, 0.4307], ["Ga", 0.3333, 1.0, 0.4307], ["Ga", 0.1667, 0.1667, 0.4307], ["Ga", 0.3333, 0.5, 0.4307], ["Ga", 0.5, 0.8333, 0.4307], ["Ga", 0.5, 0.3333, 0.4307], ["Ga", 0.6667, 0.6667, 0.4307], ["Ga", 0.8333, 1.0, 0.4307], ["Ga", 0.6667, 0.1667, 0.4307], ["Ga", 0.8333, 0.5, 0.4307], ["Ga", 0.0, 0.8333, 0.4307], ["Ga", 1.0, 0.3333, 0.4307], ["N", 0.0, 0.5, 0.4171], ["N", 0.1667, 0.8333, 0.4171], ["N", 0.0, 0.0, 0.4171], ["N", 0.1667, 0.3333, 0.4171], ["N", 0.3333, 0.6667, 0.4171], ["N", 0.3333, 0.1667, 0.4171], ["N", 0.5, 0.5, 0.4171], ["N", 0.6667, 0.8333, 0.4171], ["N", 0.5, 0.0, 0.4171], ["N", 0.6667, 0.3333, 0.4171], ["N", 0.8333, 0.6667, 0.4171], ["N", 0.8333, 0.1667, 0.4171], ["Ga", 0.0, 0.5, 0.3755], ["Ga", 0.1667, 0.8333, 0.3755], ["Ga", 0.0, 0.0, 0.3755], ["Ga", 0.1667, 0.3333, 0.3755], ["Ga", 0.3333, 0.6667, 0.3755], ["Ga", 0.3333, 0.1667, 0.3755], ["Ga", 0.5, 0.5, 0.3755], ["Ga", 0.6667, 0.8333, 0.3755], ["Ga", 0.5, 0.0, 0.3755], ["Ga", 0.6667, 0.3333, 0.3755], ["Ga", 0.8333, 0.6667, 0.3755], ["Ga", 0.8333, 0.1667, 0.3755], ["N", 0.1667, 0.6667, 0.3619], ["N", 0.3333, 1.0, 0.3619], ["N", 0.1667, 0.1667, 0.3619], ["N", 0.3333, 0.5, 0.3619], ["N", 0.5, 0.8333, 0.3619], ["N", 0.5, 0.3333, 0.3619], ["N", 0.6667, 0.6667, 0.3619], ["N", 0.8333, 1.0, 0.3619], ["N", 0.6667, 0.1667, 0.3619], ["N", 0.8333, 0.5, 0.3619], ["N", 0.0, 0.8333, 0.3619], ["N", 1.0, 0.3333, 0.3619], ["H", 0.3333, 1.0, 0.3402], ["H", 0.1667, 0.1667, 0.3402], ["H", 0.3333, 0.5, 0.3402], ["H", 0.5, 0.8333, 0.3402], ["H", 0.6667, 0.6667, 0.3402], ["H", 0.6667, 0.1667, 0.3402], ["H", 0.8333, 0.5, 0.3402], ["H", 0.0, 0.8333, 0.3402], ["H", 1.0, 0.3333, 0.3402], ["Ga", 0.0118, 0.5048, 0.9973], ["Ga", 0.1706, 0.8349, 0.9967], ["Ga", 0.994, 0.9885, 0.9981], ["Ga", 0.1603, 0.3263, 0.0088], ["Ga", 0.3515, 0.6696, 0.0019], ["Ga", 0.3349, 0.172, 0.9978], ["Ga", 0.5027, 0.5163, 0.0029], ["Ga", 0.6548, 0.8182, 0.0056], ["Ga", 0.503, 0.0007, 0.0004], ["Ga", 0.6682, 0.3345, 0.9991], ["Ga", 0.8309, 0.6615, 0.9984], ["Ga", 0.8313, 0.1582, 0.9984], ["N", 0.1789, 0.6701, 0.0115], ["N", 0.3346, 0.0046, 0.0121], ["N", 0.1618, 0.1594, 0.0131], ["N", 0.3264, 0.4928, 0.0156], ["N", 0.5012, 0.8386, 0.0171], ["N", 0.5011, 0.3419, 0.012], ["N", 0.6737, 0.6646, 0.017], ["N", 0.8282, 0.9906, 0.0129], ["N", 0.6697, 0.168, 0.0132], ["N", 0.8411, 0.4995, 0.012], ["N", 0.0013, 0.827, 0.0125], ["N", 0.9957, 0.3311, 0.0134], ["Ga", 0.1678, 0.6677, 0.0542], ["Ga", 0.333, 0.9999, 0.0542], ["Ga", 0.1664, 0.163, 0.0557], ["Ga", 0.3338, 0.5007, 0.0573], ["Ga", 0.4998, 0.8348, 0.0573], ["Ga", 0.5004, 0.3338, 0.0546], ["Ga", 0.6688, 0.6663, 0.0573], ["Ga", 0.8338, 0.9999, 0.0551], ["Ga", 0.667, 0.1668, 0.0547], ["Ga", 0.8344, 0.5003, 0.0541], ["Ga", 0.0001, 0.8318, 0.0542], ["Ga", 0.9967, 0.3336, 0.0558], ["N", 0.0, 0.5, 0.0688], ["N", 0.1667, 0.8333, 0.0688], ["N", 0.0, 0.0, 0.0688], ["N", 0.1667, 0.3333, 0.0688], ["N", 0.3333, 0.6667, 0.0688], ["N", 0.3333, 0.1667, 0.0688], ["N", 0.5, 0.5, 0.0688], ["N", 0.6667, 0.8333, 0.0688], ["N", 0.5, 0.0, 0.0688], ["N", 0.6667, 0.3333, 0.0688], ["N", 0.8333, 0.6667, 0.0688], ["N", 0.8333, 0.1667, 0.0688], ["Ga", 0.0, 0.5, 0.1104], ["Ga", 0.1667, 0.8333, 0.1104], ["Ga", 0.0, 0.0, 0.1104], ["Ga", 0.1667, 0.3333, 0.1104], ["Ga", 0.3333, 0.6667, 0.1104], ["Ga", 0.3333, 0.1667, 0.1104], ["Ga", 0.5, 0.5, 0.1104], ["Ga", 0.6667, 0.8333, 0.1104], ["Ga", 0.5, 0.0, 0.1104], ["Ga", 0.6667, 0.3333, 0.1104], ["Ga", 0.8333, 0.6667, 0.1104], ["Ga", 0.8333, 0.1667, 0.1104], ["N", 0.1667, 0.6667, 0.124], ["N", 0.3333, 1.0, 0.124], ["N", 0.1667, 0.1667, 0.124], ["N", 0.3333, 0.5, 0.124], ["N", 0.5, 0.8333, 0.124], ["N", 0.5, 0.3333, 0.124], ["N", 0.6667, 0.6667, 0.124], ["N", 0.8333, 1.0, 0.124], ["N", 0.6667, 0.1667, 0.124], ["N", 0.8333, 0.5, 0.124], ["N", 0.0, 0.8333, 0.124], ["N", 1.0, 0.3333, 0.124], ["Ga", 0.1667, 0.6667, 0.1656], ["Ga", 0.3333, 1.0, 0.1656], ["Ga", 0.1667, 0.1667, 0.1656], ["Ga", 0.3333, 0.5, 0.1656], ["Ga", 0.5, 0.8333, 0.1656], ["Ga", 0.5, 0.3333, 0.1656], ["Ga", 0.6667, 0.6667, 0.1656], ["Ga", 0.8333, 1.0, 0.1656], ["Ga", 0.6667, 0.1667, 0.1656], ["Ga", 0.8333, 0.5, 0.1656], ["Ga", 0.0, 0.8333, 0.1656], ["Ga", 1.0, 0.3333, 0.1656], ["N", 0.0, 0.5, 0.1792], ["N", 0.1667, 0.8333, 0.1792], ["N", 0.0, 0.0, 0.1792], ["N", 0.1667, 0.3333, 0.1792], ["N", 0.3333, 0.6667, 0.1792], ["N", 0.3333, 0.1667, 0.1792], ["N", 0.5, 0.5, 0.1792], ["N", 0.6667, 0.8333, 0.1792], ["N", 0.5, 0.0, 0.1792], ["N", 0.6667, 0.3333, 0.1792], ["N", 0.8333, 0.6667, 0.1792], ["N", 0.8333, 0.1667, 0.1792], ["Ga", 0.0, 0.5, 0.2208], ["Ga", 0.1667, 0.8333, 0.2208], ["Ga", 0.0, 0.0, 0.2208], ["Ga", 0.1667, 0.3333, 0.2208], ["Ga", 0.3333, 0.6667, 0.2208], ["Ga", 0.3333, 0.1667, 0.2208], ["Ga", 0.5, 0.5, 0.2208], ["Ga", 0.6667, 0.8333, 0.2208], ["Ga", 0.5, 0.0, 0.2208], ["Ga", 0.6667, 0.3333, 0.2208], ["Ga", 0.8333, 0.6667, 0.2208], ["Ga", 0.8333, 0.1667, 0.2208], ["N", 0.1667, 0.6667, 0.2344], ["N", 0.3333, 1.0, 0.2344], ["N", 0.1667, 0.1667, 0.2344], ["N", 0.3333, 0.5, 0.2344], ["N", 0.5, 0.8333, 0.2344], ["N", 0.5, 0.3333, 0.2344], ["N", 0.6667, 0.6667, 0.2344], ["N", 0.8333, 1.0, 0.2344], ["N", 0.6667, 0.1667, 0.2344], ["N", 0.8333, 0.5, 0.2344], ["N", 0.0, 0.8333, 0.2344], ["N", 1.0, 0.3333, 0.2344], ["H", 0.3333, 1.0, 0.2561], ["H", 0.1667, 0.1667, 0.2561], ["H", 0.3333, 0.5, 0.2561], ["H", 0.5, 0.8333, 0.2561], ["H", 0.6667, 0.6667, 0.2561], ["H", 0.6667, 0.1667, 0.2561], ["H", 0.8333, 0.5, 0.2561], ["H", 0.0, 0.8333, 0.2561], ["H", 1.0, 0.3333, 0.2561], ["Mg", 0.3531, 0.8896, 0.7743], ["O", 0.1765, 0.0191, 0.9043], ["O", 0.3043, 0.6252, 0.6363], ["La", 0.016, 0.6873, 0.6629], ["O", 0.4732, 0.2772, 0.68], ["O", 0.6866, 0.4865, 0.7526], ["O", 0.5608, 0.0126, 0.7914], ["O", 0.1693, 0.8304, 0.9575], ["O", 0.8491, 0.1794, 0.6393], ["O", 0.5667, 0.5796, 0.8219], ["Mg", 0.4579, 0.8667, 0.8811], ["La", 0.8674, 0.4583, 0.7284], ["O", 0.5502, 0.6529, 0.6898], ["O", 0.8466, 0.4333, 0.813], ["La", 0.9329, 0.9171, 0.8164], ["O", 0.5156, 0.2406, 0.9039], ["La", 0.0972, 0.3948, 0.6596], ["La", 0.6161, 0.523, 0.6591], ["O", 0.451, 0.8117, 0.7487], ["O", 0.8797, 0.8879, 0.719], ["O", 0.0211, 0.0109, 0.6387], ["O", 0.2295, 0.3168, 0.6348], ["La", 0.1627, 0.8574, 0.8623], ["O", 0.6589, 0.3253, 0.9604], ["La", 0.4719, 0.7987, 0.6636], ["La", 0.2456, 0.0822, 0.6614], ["O", 0.7408, 0.555, 0.8968], ["O", 0.0528, 0.2471, 0.8902], ["O", 0.6686, 0.1095, 0.8452], ["La", 0.3811, 0.0314, 0.9323], ["O", 0.0369, 0.4315, 0.7609], ["O", 0.335, 0.3571, 0.909], ["La", 0.1017, 0.5863, 0.8014], ["O", 0.3423, 0.7502, 0.914], ["O", 0.5, 0.6659, 0.9772], ["La", 0.6136, 0.0408, 0.7368], ["O", 0.6149, 0.0064, 0.9037], ["O", 0.1016, 0.5076, 0.8502], ["La", 0.6802, 0.6733, 0.729], ["O", 0.2865, 0.8909, 0.8143], ["La", 0.1221, 0.9108, 0.7325], ["O", 0.6497, 0.3552, 0.6334], ["La", 0.2829, 0.1184, 0.7966], ["O", 0.1532, 0.041, 0.8402], ["Mg", 0.6068, 0.1611, 0.8807], ["Mg", 0.3654, 0.4622, 0.8093], ["La", 0.5621, 0.4429, 0.9307], ["O", 0.0742, 0.5442, 0.6985], ["O", 0.4017, 0.0008, 0.8705], ["La", 0.1282, 0.1748, 0.9304], ["O", 0.5061, 0.965, 0.9628], ["O", 0.79, 0.5804, 0.6956], ["La", 0.8914, 0.5065, 0.8666], ["O", 0.8051, 0.8798, 0.9037], ["O", 0.3635, 0.0578, 0.7536], ["La", 0.8523, 0.9945, 0.6704], ["O", 0.9543, 0.166, 0.8281], ["O", 0.6442, 0.9938, 0.6897], ["O", 0.1585, 0.7408, 0.7607], ["O", 0.6753, 0.2562, 0.7167], ["La", 0.9388, 0.7899, 0.9277], ["La", 0.8259, 0.0732, 0.8749], ["La", 0.3406, 0.2213, 0.8701], ["O", 0.8322, 0.1137, 0.7571], ["Mg", 0.0927, 0.3202, 0.85], ["O", 0.3993, 0.3426, 0.7822], ["O", 0.9264, 0.7318, 0.8435], ["O", 0.7384, 0.8024, 0.7773], ["O", 0.7769, 0.6454, 0.961], ["La", 0.5476, 0.7841, 0.8058], ["O", 0.0571, 0.0346, 0.7712], ["La", 0.4368, 0.2869, 0.7273], ["La", 0.671, 0.6885, 0.8689], ["O", 0.1824, 0.8866, 0.6897], ["O", 0.4818, 0.2247, 0.8276], ["La", 0.8365, 0.321, 0.9365], ["O", 0.8591, 0.1584, 0.9602], ["Mg", 0.866, 0.9605, 0.7556], ["O", 0.3311, 0.1884, 0.9591], ["O", 0.0421, 0.5086, 0.9582], ["La", 0.662, 0.2021, 0.6644], ["La", 0.8004, 0.1999, 0.8032], ["O", 0.808, 0.2955, 0.8889], ["O", 0.4602, 0.7272, 0.857], ["La", 0.2584, 0.6027, 0.7372], ["La", 0.3077, 0.5421, 0.8868], ["O", 0.991, 0.4991, 0.6356], ["O", 0.4988, 0.0098, 0.6382], ["O", 0.5304, 0.6361, 0.9098], ["Mg", 0.1605, 0.6787, 0.9341], ["O", 0.9942, 0.9788, 0.9597], ["O", 0.983, 0.215, 0.6935], ["O", 0.0479, 0.6771, 0.901], ["O", 0.824, 0.6663, 0.6357], ["La", 0.0839, 0.2404, 0.7358], ["La", 0.6363, 0.4411, 0.8007], ["O", 0.2887, 0.3802, 0.8462], ["O", 0.207, 0.1335, 0.7117], ["O", 0.316, 0.5954, 0.7928], ["O", 0.1794, 0.8661, 0.6341], ["Mg", 0.4813, 0.041, 0.8287], ["La", 0.602, 0.8412, 0.9356], ["O", 0.3059, 0.4228, 0.7297], ["O", 0.7466, 0.885, 0.8396], ["O", 0.6589, 0.8284, 0.6376]]}, "structure_after_r2scan": {"lattice_angstrom": [[9.567, 5.524, 0.0], [-9.567, 5.524, 0.0], [0.0, 0.0, 47.051]], "sites_fractional": [["Ga", 0.9991, 0.5006, 0.597], ["Ga", 0.168, 0.8373, 0.5967], ["Ga", 0.9977, 0.9953, 0.5997], ["Ga", 0.1739, 0.3281, 0.5981], ["Ga", 0.326, 0.6626, 0.598], ["Ga", 0.3327, 0.1654, 0.5874], ["Ga", 0.4976, 0.5017, 0.5874], ["Ga", 0.665, 0.835, 0.5991], ["Ga", 0.502, 0.0022, 0.5986], ["Ga", 0.6697, 0.3382, 0.5963], ["Ga", 0.8348, 0.6666, 0.597], ["Ga", 0.8376, 0.1688, 0.5991], ["N", 0.1652, 0.6685, 0.5828], ["N", 0.3385, 0.0016, 0.5818], ["N", 0.1629, 0.1601, 0.582], ["N", 0.3302, 0.4992, 0.5818], ["N", 0.4966, 0.8317, 0.5842], ["N", 0.4996, 0.3345, 0.581], ["N", 0.6666, 0.6689, 0.5829], ["N", 0.8333, 0.9996, 0.5844], ["N", 0.6697, 0.1692, 0.5838], ["N", 0.834, 0.5012, 0.582], ["N", 0.9986, 0.8339, 0.5828], ["N", 0.0067, 0.3339, 0.5842], ["Ga", 0.1661, 0.6666, 0.5418], ["Ga", 0.3342, 0.9972, 0.5404], ["Ga", 0.1629, 0.1654, 0.5406], ["Ga", 0.33, 0.5002, 0.5404], ["Ga", 0.4996, 0.833, 0.5426], ["Ga", 0.502, 0.3334, 0.539], ["Ga", 0.67, 0.6705, 0.5408], ["Ga", 0.8336, 0.0004, 0.5427], ["Ga", 0.6676, 0.1663, 0.5423], ["Ga", 0.8344, 0.5008, 0.5413], ["Ga", 0.0001, 0.8342, 0.5419], ["Ga", 0.0001, 0.3332, 0.5425], ["N", 0.0, 0.5, 0.5275], ["N", 0.1667, 0.8333, 0.5275], ["N", 0.0, 0.0, 0.5275], ["N", 0.1667, 0.3333, 0.5275], ["N", 0.3333, 0.6667, 0.5275], ["N", 0.3333, 0.1667, 0.5275], ["N", 0.5, 0.5, 0.5275], ["N", 0.6667, 0.8333, 0.5275], ["N", 0.5, 0.0, 0.5275], ["N", 0.6667, 0.3333, 0.5275], ["N", 0.8333, 0.6667, 0.5275], ["N", 0.8333, 0.1667, 0.5275], ["Ga", 0.0, 0.5, 0.4859], ["Ga", 0.1667, 0.8333, 0.4859], ["Ga", 0.0, 0.0, 0.4859], ["Ga", 0.1667, 0.3333, 0.4859], ["Ga", 0.3333, 0.6667, 0.4859], ["Ga", 0.3333, 0.1667, 0.4859], ["Ga", 0.5, 0.5, 0.4859], ["Ga", 0.6667, 0.8333, 0.4859], ["Ga", 0.5, 0.0, 0.4859], ["Ga", 0.6667, 0.3333, 0.4859], ["Ga", 0.8333, 0.6667, 0.4859], ["Ga", 0.8333, 0.1667, 0.4859], ["N", 0.1667, 0.6667, 0.4723], ["N", 0.3333, 1.0, 0.4723], ["N", 0.1667, 0.1667, 0.4723], ["N", 0.3333, 0.5, 0.4723], ["N", 0.5, 0.8333, 0.4723], ["N", 0.5, 0.3333, 0.4723], ["N", 0.6667, 0.6667, 0.4723], ["N", 0.8333, 1.0, 0.4723], ["N", 0.6667, 0.1667, 0.4723], ["N", 0.8333, 0.5, 0.4723], ["N", 0.0, 0.8333, 0.4723], ["N", 1.0, 0.3333, 0.4723], ["Ga", 0.1667, 0.6667, 0.4307], ["Ga", 0.3333, 1.0, 0.4307], ["Ga", 0.1667, 0.1667, 0.4307], ["Ga", 0.3333, 0.5, 0.4307], ["Ga", 0.5, 0.8333, 0.4307], ["Ga", 0.5, 0.3333, 0.4307], ["Ga", 0.6667, 0.6667, 0.4307], ["Ga", 0.8333, 1.0, 0.4307], ["Ga", 0.6667, 0.1667, 0.4307], ["Ga", 0.8333, 0.5, 0.4307], ["Ga", 0.0, 0.8333, 0.4307], ["Ga", 1.0, 0.3333, 0.4307], ["N", 0.0, 0.5, 0.4171], ["N", 0.1667, 0.8333, 0.4171], ["N", 0.0, 0.0, 0.4171], ["N", 0.1667, 0.3333, 0.4171], ["N", 0.3333, 0.6667, 0.4171], ["N", 0.3333, 0.1667, 0.4171], ["N", 0.5, 0.5, 0.4171], ["N", 0.6667, 0.8333, 0.4171], ["N", 0.5, 0.0, 0.4171], ["N", 0.6667, 0.3333, 0.4171], ["N", 0.8333, 0.6667, 0.4171], ["N", 0.8333, 0.1667, 0.4171], ["Ga", 0.0, 0.5, 0.3755], ["Ga", 0.1667, 0.8333, 0.3755], ["Ga", 0.0, 0.0, 0.3755], ["Ga", 0.1667, 0.3333, 0.3755], ["Ga", 0.3333, 0.6667, 0.3755], ["Ga", 0.3333, 0.1667, 0.3755], ["Ga", 0.5, 0.5, 0.3755], ["Ga", 0.6667, 0.8333, 0.3755], ["Ga", 0.5, 0.0, 0.3755], ["Ga", 0.6667, 0.3333, 0.3755], ["Ga", 0.8333, 0.6667, 0.3755], ["Ga", 0.8333, 0.1667, 0.3755], ["N", 0.1667, 0.6667, 0.3619], ["N", 0.3333, 1.0, 0.3619], ["N", 0.1667, 0.1667, 0.3619], ["N", 0.3333, 0.5, 0.3619], ["N", 0.5, 0.8333, 0.3619], ["N", 0.5, 0.3333, 0.3619], ["N", 0.6667, 0.6667, 0.3619], ["N", 0.8333, 1.0, 0.3619], ["N", 0.6667, 0.1667, 0.3619], ["N", 0.8333, 0.5, 0.3619], ["N", 0.0, 0.8333, 0.3619], ["N", 1.0, 0.3333, 0.3619], ["H", 0.3333, 1.0, 0.3402], ["H", 0.1667, 0.1667, 0.3402], ["H", 0.3333, 0.5, 0.3402], ["H", 0.5, 0.8333, 0.3402], ["H", 0.6667, 0.6667, 0.3402], ["H", 0.6667, 0.1667, 0.3402], ["H", 0.8333, 0.5, 0.3402], ["H", 0.0, 0.8333, 0.3402], ["H", 1.0, 0.3333, 0.3402], ["Ga", 0.0091, 0.5056, 0.9968], ["Ga", 0.168, 0.8361, 0.9967], ["Ga", 0.9915, 0.9886, 0.9981], ["Ga", 0.16, 0.3282, 0.0086], ["Ga", 0.3499, 0.6706, 0.0015], ["Ga", 0.3326, 0.1736, 0.9975], ["Ga", 0.5023, 0.5181, 0.0024], ["Ga", 0.6549, 0.8207, 0.0051], ["Ga", 0.5, 0.0016, 0.0], ["Ga", 0.6662, 0.335, 0.998], ["Ga", 0.8285, 0.6618, 0.9983], ["Ga", 0.8323, 0.1622, 0.9977], ["N", 0.1772, 0.6709, 0.0114], ["N", 0.3323, 0.0059, 0.0123], ["N", 0.1596, 0.1602, 0.0132], ["N", 0.3263, 0.4944, 0.0157], ["N", 0.5004, 0.8393, 0.0167], ["N", 0.5002, 0.343, 0.0119], ["N", 0.672, 0.6667, 0.0169], ["N", 0.827, 0.9936, 0.0128], ["N", 0.6687, 0.1688, 0.0128], ["N", 0.8386, 0.4996, 0.012], ["N", 0.9988, 0.8273, 0.0127], ["N", 0.9958, 0.3337, 0.0135], ["Ga", 0.1676, 0.6678, 0.0538], ["Ga", 0.3326, 0.0001, 0.0539], ["Ga", 0.1661, 0.1631, 0.0554], ["Ga", 0.3338, 0.5007, 0.057], ["Ga", 0.4998, 0.835, 0.0569], ["Ga", 0.5005, 0.3342, 0.0542], ["Ga", 0.6687, 0.6666, 0.0571], ["Ga", 0.8334, 0.0002, 0.0547], ["Ga", 0.6669, 0.167, 0.0542], ["Ga", 0.8339, 0.5001, 0.0537], ["Ga", 0.9996, 0.8316, 0.054], ["Ga", 0.9966, 0.334, 0.0554], ["N", 0.0, 0.5, 0.0688], ["N", 0.1667, 0.8333, 0.0688], ["N", 0.0, 0.0, 0.0688], ["N", 0.1667, 0.3333, 0.0688], ["N", 0.3333, 0.6667, 0.0688], ["N", 0.3333, 0.1667, 0.0688], ["N", 0.5, 0.5, 0.0688], ["N", 0.6667, 0.8333, 0.0688], ["N", 0.5, 0.0, 0.0688], ["N", 0.6667, 0.3333, 0.0688], ["N", 0.8333, 0.6667, 0.0688], ["N", 0.8333, 0.1667, 0.0688], ["Ga", 0.0, 0.5, 0.1104], ["Ga", 0.1667, 0.8333, 0.1104], ["Ga", 0.0, 0.0, 0.1104], ["Ga", 0.1667, 0.3333, 0.1104], ["Ga", 0.3333, 0.6667, 0.1104], ["Ga", 0.3333, 0.1667, 0.1104], ["Ga", 0.5, 0.5, 0.1104], ["Ga", 0.6667, 0.8333, 0.1104], ["Ga", 0.5, 0.0, 0.1104], ["Ga", 0.6667, 0.3333, 0.1104], ["Ga", 0.8333, 0.6667, 0.1104], ["Ga", 0.8333, 0.1667, 0.1104], ["N", 0.1667, 0.6667, 0.124], ["N", 0.3333, 1.0, 0.124], ["N", 0.1667, 0.1667, 0.124], ["N", 0.3333, 0.5, 0.124], ["N", 0.5, 0.8333, 0.124], ["N", 0.5, 0.3333, 0.124], ["N", 0.6667, 0.6667, 0.124], ["N", 0.8333, 1.0, 0.124], ["N", 0.6667, 0.1667, 0.124], ["N", 0.8333, 0.5, 0.124], ["N", 0.0, 0.8333, 0.124], ["N", 1.0, 0.3333, 0.124], ["Ga", 0.1667, 0.6667, 0.1656], ["Ga", 0.3333, 1.0, 0.1656], ["Ga", 0.1667, 0.1667, 0.1656], ["Ga", 0.3333, 0.5, 0.1656], ["Ga", 0.5, 0.8333, 0.1656], ["Ga", 0.5, 0.3333, 0.1656], ["Ga", 0.6667, 0.6667, 0.1656], ["Ga", 0.8333, 1.0, 0.1656], ["Ga", 0.6667, 0.1667, 0.1656], ["Ga", 0.8333, 0.5, 0.1656], ["Ga", 0.0, 0.8333, 0.1656], ["Ga", 1.0, 0.3333, 0.1656], ["N", 0.0, 0.5, 0.1792], ["N", 0.1667, 0.8333, 0.1792], ["N", 0.0, 0.0, 0.1792], ["N", 0.1667, 0.3333, 0.1792], ["N", 0.3333, 0.6667, 0.1792], ["N", 0.3333, 0.1667, 0.1792], ["N", 0.5, 0.5, 0.1792], ["N", 0.6667, 0.8333, 0.1792], ["N", 0.5, 0.0, 0.1792], ["N", 0.6667, 0.3333, 0.1792], ["N", 0.8333, 0.6667, 0.1792], ["N", 0.8333, 0.1667, 0.1792], ["Ga", 0.0, 0.5, 0.2208], ["Ga", 0.1667, 0.8333, 0.2208], ["Ga", 0.0, 0.0, 0.2208], ["Ga", 0.1667, 0.3333, 0.2208], ["Ga", 0.3333, 0.6667, 0.2208], ["Ga", 0.3333, 0.1667, 0.2208], ["Ga", 0.5, 0.5, 0.2208], ["Ga", 0.6667, 0.8333, 0.2208], ["Ga", 0.5, 0.0, 0.2208], ["Ga", 0.6667, 0.3333, 0.2208], ["Ga", 0.8333, 0.6667, 0.2208], ["Ga", 0.8333, 0.1667, 0.2208], ["N", 0.1667, 0.6667, 0.2344], ["N", 0.3333, 1.0, 0.2344], ["N", 0.1667, 0.1667, 0.2344], ["N", 0.3333, 0.5, 0.2344], ["N", 0.5, 0.8333, 0.2344], ["N", 0.5, 0.3333, 0.2344], ["N", 0.6667, 0.6667, 0.2344], ["N", 0.8333, 1.0, 0.2344], ["N", 0.6667, 0.1667, 0.2344], ["N", 0.8333, 0.5, 0.2344], ["N", 0.0, 0.8333, 0.2344], ["N", 1.0, 0.3333, 0.2344], ["H", 0.3333, 1.0, 0.2561], ["H", 0.1667, 0.1667, 0.2561], ["H", 0.3333, 0.5, 0.2561], ["H", 0.5, 0.8333, 0.2561], ["H", 0.6667, 0.6667, 0.2561], ["H", 0.6667, 0.1667, 0.2561], ["H", 0.8333, 0.5, 0.2561], ["H", 0.0, 0.8333, 0.2561], ["H", 1.0, 0.3333, 0.2561], ["Mg", 0.326, 0.8979, 0.7731], ["O", 0.1522, 0.0189, 0.9047], ["O", 0.3038, 0.6288, 0.6361], ["La", 0.0151, 0.6968, 0.6631], ["O", 0.4509, 0.2939, 0.6801], ["O", 0.6614, 0.488, 0.7521], ["O", 0.5312, 0.019, 0.79], ["O", 0.1593, 0.833, 0.9578], ["O", 0.8457, 0.1801, 0.6381], ["O", 0.5435, 0.585, 0.8222], ["Mg", 0.4378, 0.872, 0.8802], ["La", 0.8524, 0.4699, 0.7287], ["O", 0.5409, 0.6542, 0.6905], ["O", 0.8189, 0.4362, 0.8131], ["La", 0.909, 0.9179, 0.8163], ["O", 0.492, 0.2426, 0.903], ["La", 0.0949, 0.4021, 0.6611], ["La", 0.6165, 0.5292, 0.6609], ["O", 0.4192, 0.8305, 0.7436], ["O", 0.8595, 0.9046, 0.72], ["O", 0.01, 0.0096, 0.6385], ["O", 0.217, 0.3149, 0.635], ["La", 0.1386, 0.8549, 0.8616], ["O", 0.6526, 0.3217, 0.9595], ["La", 0.4676, 0.8017, 0.6645], ["La", 0.2362, 0.0965, 0.6623], ["O", 0.7228, 0.557, 0.8973], ["O", 0.0257, 0.2528, 0.892], ["O", 0.6294, 0.0878, 0.8451], ["La", 0.3632, 0.0311, 0.9316], ["O", 0.0192, 0.4414, 0.7602], ["O", 0.3086, 0.3546, 0.9099], ["La", 0.0827, 0.5967, 0.8011], ["O", 0.3261, 0.7539, 0.9139], ["O", 0.4958, 0.6649, 0.9764], ["La", 0.5914, 0.0558, 0.7362], ["O", 0.5902, 0.0114, 0.9042], ["O", 0.0783, 0.5132, 0.8501], ["La", 0.6673, 0.6843, 0.73], ["O", 0.2584, 0.8811, 0.8142], ["La", 0.0968, 0.9218, 0.7324], ["O", 0.6392, 0.3533, 0.6333], ["La", 0.2578, 0.1319, 0.7962], ["O", 0.1289, 0.0392, 0.8399], ["Mg", 0.582, 0.1627, 0.8796], ["Mg", 0.3419, 0.4734, 0.8103], ["La", 0.5413, 0.4389, 0.9303], ["O", 0.0659, 0.5545, 0.6974], ["O", 0.3742, 0.0027, 0.8706], ["La", 0.1032, 0.174, 0.9311], ["O", 0.4896, 0.9624, 0.9627], ["O", 0.7928, 0.6047, 0.6968], ["La", 0.8691, 0.5096, 0.8658], ["O", 0.7793, 0.8788, 0.9044], ["O", 0.3323, 0.0697, 0.7538], ["La", 0.8463, 0.9999, 0.6717], ["O", 0.9269, 0.1694, 0.8293], ["O", 0.6357, 0.998, 0.6899], ["O", 0.1267, 0.7469, 0.7599], ["O", 0.6761, 0.2699, 0.7126], ["La", 0.9172, 0.7882, 0.9267], ["La", 0.8, 0.0714, 0.8753], ["La", 0.3108, 0.2179, 0.8703], ["O", 0.8056, 0.126, 0.7583], ["Mg", 0.0646, 0.3246, 0.851], ["O", 0.3702, 0.3545, 0.7818], ["O", 0.8999, 0.732, 0.8435], ["O", 0.7128, 0.8117, 0.7778], ["O", 0.7683, 0.6413, 0.9616], ["La", 0.5258, 0.7975, 0.8081], ["O", 0.0317, 0.0458, 0.7713], ["La", 0.4026, 0.3043, 0.7268], ["La", 0.6493, 0.6874, 0.8687], ["O", 0.1623, 0.8968, 0.6899], ["O", 0.4577, 0.2285, 0.8272], ["La", 0.8301, 0.3241, 0.9343], ["O", 0.8698, 0.1737, 0.9597], ["Mg", 0.8395, 0.9728, 0.7566], ["O", 0.3228, 0.1932, 0.9593], ["O", 0.0341, 0.5103, 0.9578], ["La", 0.6693, 0.2046, 0.6635], ["La", 0.7704, 0.2019, 0.8045], ["O", 0.7832, 0.2951, 0.8867], ["O", 0.4387, 0.7281, 0.8576], ["La", 0.2358, 0.6141, 0.7361], ["La", 0.2848, 0.5407, 0.8873], ["O", 0.9884, 0.5003, 0.6356], ["O", 0.5018, 0.0094, 0.6374], ["O", 0.5066, 0.6283, 0.9096], ["Mg", 0.1447, 0.6819, 0.9339], ["O", 0.9798, 0.9739, 0.9601], ["O", 0.9564, 0.2242, 0.6933], ["O", 0.0289, 0.6773, 0.9013], ["O", 0.8216, 0.6651, 0.6352], ["La", 0.0525, 0.2492, 0.7366], ["La", 0.6106, 0.4466, 0.8005], ["O", 0.2611, 0.3812, 0.8466], ["O", 0.1791, 0.143, 0.7097], ["O", 0.2988, 0.6103, 0.7927], ["O", 0.1814, 0.8733, 0.6339], ["Mg", 0.4487, 0.0408, 0.8279], ["La", 0.5731, 0.8335, 0.9343], ["O", 0.2738, 0.4284, 0.7269], ["O", 0.7252, 0.8859, 0.8404], ["O", 0.6547, 0.8268, 0.6379]]}, "definitions": "The barrier for holes is the channel's valence edge less the insulator's, and that for electrons is the insulator's conduction edge less the channel's. By our own rule, the glass's valence edge passes over one filled level for every 20 anions, which in oxides usually puts it 0.2 to 0.7 eV under the highest, and with nitrogen can put it further. Its conduction edge passes over up to as many empty levels that are spread over fewer than ten atoms.", "run_times": ["r²SCAN and HSE06 on the channel's crystal (4 atoms): 11 s on 16 vCPUs (Intel Xeon).", "melt, quench and vibrations of the glass with PET-MAD, 6 runs (96 atoms): 672 to 782 s each on 4 vCPUs (Intel Xeon).", "r²SCAN relaxation of the glass in the DFT code, 6 runs (96 atoms): 94 to 1,003 s each on 16 vCPUs (AMD EPYC).", "levels of the glass in the DFT code, once with HSE06 and twice with dielectric-dependent PBE0, 6 runs (96 atoms): 298 to 543 s each on 16 vCPUs (AMD EPYC, Intel Xeon).", "melt and quench of the insulator on the channel with PET-MAD, 10 runs (273 atoms): 1,064 to 3,438 s each on 16 vCPUs (AMD EPYC).", "r²SCAN relaxation of the stack in the DFT code, 10 runs (363 atoms): 436 to 802 s each on 16 vCPUs (AMD EPYC, Intel Xeon)."]}